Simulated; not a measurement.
{"formula": "Rb3DyBi2Te6", "space_group": "C2/m", "property": "band gap", "method": {"name": "HSE06, without phonons or spin–orbit coupling", "program": "our DFT code", "known_error": "In our tests on 56 compounds of Tl, Pb or Bi, HSE06 without spin–orbit coupling missed the measured gap by 0.5 eV on average, and was usually too wide."}, "notes": ["Spin–orbit coupling, which is left out, may narrow this gap.", "In our tests on 266 insulators with bismuth, it took 0.45 eV off the gap in the median, and up to 1.7.", "Real 4f levels can lie within the gap, and absorb light below it.", "The gap with spin–orbit coupling isn't calculated, since our PAW files with 4f electrons in the core are only scalar-relativistic.", "Coordinates of k are in the reciprocal axes of the conventional cell.", "The remaining notes are on the crystal's structure and ground state.", "Dy is calculated as trivalent, with its 4f electrons held in the core, so their moment and levels are left out. Its PAW file is pslibrary's, regenerated with an added f projector that was set by agreement with VASP."], "values": {"band_gap_eV": 2.25, "gap_type": "indirect", "valence_top_at": "zone-boundary point k = (0, 1, 0.5)", "conduction_bottom_at": "zone-boundary point k = (0, 0, 0.5)", "least_direct_gap_eV": 2.39, "least_direct_gap_at": "zone-boundary point k = (0, 0, 0.5)", "band_gap_with_spin_orbit_eV": null}, "structure": {"cell": {"a": 7.874, "b": 13.637, "c": 8.839, "beta": 107.26}, "sites": [["Rb", "2a", 0, 0, 0], ["Rb", "4g", 0, 0.331, 0], ["Dy", "2d", 0, 0.5, 0.5], ["Bi", "4h", 0, 0.1664, 0.5], ["Te", "4i", 0.2396, 0, 0.7041], ["Te", "8j", 0.2319, 0.3357, 0.7031]], "relaxed_in": "r²SCAN+rVV10", "starting_structure": "a calculated one from the Alexandria database"}, "ground_state": {"method": "r²SCAN+rVV10", "program": "our DFT code", "energy_above_hull_meV_per_atom": 3, "band_gap_eV": 2.02, "magnetic_order_without_4f_moments": "none"}, "run_times": {"this_property": ["Our DFT code, HSE06 single point with band energies (12 atoms, 3×3×3 k-mesh, bands at 8 k-points): 4.5 min on 16 vCPUs (Intel Xeon)."]}}